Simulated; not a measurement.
{"formula": "Na2DyYS4", "space_group": "P2/m", "property": "effective masses", "method": {"name": "r²SCAN without spin–orbit coupling or phonons, as the bare bands' conductivity masses, averaged over each edge's carriers at 300 K", "program": "Our DFT code and BoltzTraP2 26.3.1", "known_error": "We have no test with 4f electrons in the core, and in our tests against HSE06 with spin–orbit coupling, r²SCAN's mean masses were 8% off for the electrons of 12 semiconductors and 13% off for the holes of nine, which were mostly too light."}, "notes": ["A carrier's mass is the harmonic mean over directions.", "The distance to the next band is the least at one k-point, among the states within 0.1 eV of the edge.", "Real 4f levels, which are left out, can lie within the gap, and then take the place of a band edge.", "Spin–orbit coupling splits a degenerate valence top, and can make the holes' density-of-states mass lighter.", "Coordinates of k are in the reciprocal axes of the conventional cell.", "The remaining notes are on the crystal's structure and ground state.", "Dy is calculated as trivalent, with its 4f electrons held in the core, so their moment and levels are left out. Its PAW file is pslibrary's, regenerated with an added f projector that was set by agreement with VASP.", "The gap in r²SCAN is usually too narrow, but the 4f levels that are left out, above all Pr's and Tb's, can really lie inside a wide gap, and make the real one narrower still."], "structure": {"cell": {"a": 6.881, "b": 3.973, "c": 7.002, "beta": 109.12}, "sites": [["Na", "1a", 0, 0, 0], ["Na", "1e", 0.5, 0.5, 0], ["Dy", "1f", 0, 0.5, 0.5], ["Y", "1g", 0.5, 0, 0.5], ["S", "2m", 0.2424, 0, 0.7283], ["S", "2n", 0.2569, 0.5, 0.2716]], "relaxed_in": "r²SCAN", "starting_structure": "a calculated one from the Alexandria database"}, "values": {"electron_mass_mₑ": 0.57, "electron_masses_by_direction_mₑ": {"at 4° from the normal to the ab plane": 0.74, "across that direction": 0.51}, "electron_density_of_states_mass_mₑ": 1.3, "effective_density_of_conduction_states_at_300_K_per_cm3": 3.6e+19, "conduction_bottom_at": "zone-boundary point k = (0.5, 0.5, −0.5)", "distance_to_the_next_conduction_band_eV": 0.01, "hole_mass_mₑ": 1.1, "hole_masses_by_direction_mₑ": {"along a": 0.85, "along b": 0.86, "normal to the ab plane": 2.2}, "hole_density_of_states_mass_mₑ": 2.1, "effective_density_of_valence_states_at_300_K_per_cm3": 7.9e+19, "valence_top_at": "Γ", "distance_to_the_next_valence_band_eV": 0.0}, "ground_state": {"method": "r²SCAN", "program": "our DFT code", "energy_above_hull_meV_per_atom": 0, "magnetic_order_without_4f_moments": "none"}, "notes_on_the_results": {"notes": ["The conduction band comes within 0.02 eV of its bottom at Γ too.", "Two bands meet at the valence top, to within 5 meV."]}, "run_times": {"this_property": ["Our DFT code, r²SCAN single point with band energies, 2 runs (8 atoms, 54 k-points): 12 s (bands at 1 k-point) and 18 s (bands at 91 k-points) on 4 vCPUs (Intel Xeon).", "Our DFT code, r²SCAN single point with band energies, 4 runs (8 atoms, 54 k-points): from 6 s to 11 s (both of those: bands at 320 k-points) on 16 vCPUs (Intel Xeon), summing to 33 s.", "BoltzTraP2, band interpolation and Boltzmann transport (8 atoms, 5 bands, 596 irreducible k-points): 8 s on 4 vCPUs (Intel Xeon).", "Together these used 11 vCPU-minutes."]}}